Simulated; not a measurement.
{"formula": "SrPtSn2", "space_group": "Cmcm", "property": "orbital make-up of the electronic states", "method": {"name": "r²SCAN, with Löwdin's projections of the states", "program": "our DFT code", "known_error": "In our tests on 61 crystals, our DFT code and VASP agreed within 0.05 eV on a centre and 1 point on a share nine times in ten, but another choice of orbitals often changes a share by 10 to 60% of itself, and typically moves a centre by 0.1 eV, or by 0.3 for an early metal's d and 0.7 for a metal's p."}, "notes": ["Our DFT code projects the states on free atoms' orbitals, made orthogonal by Löwdin's method, and our own script averages over energy, so counts and shares are approximate.", "A shell's centre is the mean energy of the middle 80% of its filled states, over all its element's atoms, and its marks are the means around their 10% and 90% points. Its count includes its share of the bonds, so a formally empty shell has one too.", "Energies are from the Fermi level, and states are counted down to −12 eV, or −17 for Sn 5s and Sn 5p. A shell may have gaps between its marks, so its centre is a mean and needn't be a level. Weight in a distant band can pull a mark far out, and the centre too.", "Densities of states are of both spins, and are converged to about 5%, except beside narrow peaks and in dips. Those at the Fermi level are averaged over about 0.1 eV, so beside a steep edge they take in its tail.", "The rest of the states lies in shells that aren't named, such as most elements' outer s, or in no orbital, as between the atoms. Most metals' empty p shells aren't projected on, so their neighbours' counts and shares take in part of that weight.", "The empty d shell of Sr is projected on for the shares, and not for the counts.", "The d shell of Sr is wide enough to take in part of the neighbours' states, so its weight at the Fermi level can be too high.", "These states are calculated without spin–orbit coupling, which would split Pt 5d and Sn 5p."], "structure": {"cell": {"a": 4.701, "b": 19.365, "c": 4.62}, "sites": [["Sr", "4c", 0, 0.1105, 0.25], ["Pt", "4c", 0, 0.3208, 0.25], ["Sn", "4c", 0, 0.4567, 0.25], ["Sn", "4c", 0, 0.7502, 0.25]], "relaxed_in": "r²SCAN", "starting_structure": "a calculated one from the Open Quantum Materials Database"}, "values": {"filled_shells": {"Pt 5d": {"electrons_per_atom": 9.1, "centre_eV": -3.57, "lower_mark_eV": -5.0, "upper_mark_eV": -2.0}, "Sn 5s": {"electrons_per_atom": 1.5, "centre_eV": -7.62, "lower_mark_eV": -9.7, "upper_mark_eV": -2.5}, "Sn 5p": {"electrons_per_atom": 3.0, "centre_eV": -2.88, "lower_mark_eV": -6.6, "upper_mark_eV": -0.5}}, "states_at_the_fermi_level_per_eV_per_atom": 0.4, "mean_states_per_eV_per_atom_in_ranges_from_the_fermi_level": {"−1.5 to 0 eV": 0.48, "−0.3 to 0 eV": 0.47, "0 to 0.3 eV": 0.35, "0 to 1.5 eV": 0.32}, "shares_at_the_fermi_level_percent": {"Sn 5p": 48, "Sr 4d": 23, "Pt 5d": 16, "Sn 5s": 6, "the rest": 8}, "states_at_the_fermi_level_per_eV_per_atom_of_its_element": {"Sr 4d": 0.36, "Pt 5d": 0.25, "Sn 5s": 0.049, "Sn 5p": 0.38}}, "ground_state": {"method": "r²SCAN", "program": "our DFT code", "energy_above_hull_meV_per_atom": 0, "magnetic_order": "none"}, "notes_on_the_results": {"notes": ["Within 1.5 eV of the Fermi level the density of states, per eV and atom and averaged over about 0.1 eV, is highest (0.51) at the lower end of that range. Within 1.5 eV of the Fermi level it is lowest (0.27) at the upper end of that range."]}, "run_times": {"this_property": ["Our DFT code, r²SCAN single point with density of states, 2 runs (8 atoms, 8×8×8 k-mesh, 3,150-point k-mesh for the density of states): 44 to 48 s each on 16 vCPUs (AMD EPYC).", "Of these, the runs added for the analysis of the shells (methods run: r²SCAN) used 13 vCPU-minutes.", "Of these, the runs added for the analysis of the Fermi level (methods run: r²SCAN) used 12 vCPU-minutes.", "A calculation may also rest on runs that weren't added for it."]}}